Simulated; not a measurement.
{"material": "Rh8Zn5B4", "space_group": "Cmmm (65)", "method": "Plane-wave PAW DFT in our DFT code, on a perfect, fully ordered crystal, which may really be disordered, or stable only at another pressure or temperature. The main method, r²SCAN, relaxed it at 0 K within its space group, and searched its primitive cell for a lower electronic or magnetic state. Its Fermi surface is in r²SCAN, PBEsol, LAK (the meta-GGA of Lebeda, Aschebrock and Kümmel), HSE06 and r²SCAN with spin–orbit coupling, all from that structure and any moments, with no further search. Spin–orbit coupling is left out unless it's named. The interpolated bands were cut into sheets at a row of energies, for a thermal mean at 295 K, and Chambers's formula was summed over the electrons' semiclassical orbits on them, without magnetic breakdown. Except in any section on phonons, the scattering isn't calculated. Every state is assumed to have either the same mean free path λ or the same relaxation time, whose size then cancels from the weak-field Hall coefficient. In r²SCAN, PBEsol, LAK, HSE06 and r²SCAN with spin–orbit coupling the sheets are the program's coarser ones, since the run with the usual ones failed. The Hall tensors for assumed scattering in r²SCAN, PBEsol, LAK, HSE06 and r²SCAN with spin–orbit coupling, at 295 K, and any bands' parts of them, come instead from further runs, in which our own code summed the weak-field limit of Chambers's formula over the sheets' triangles, with no orbits. Those sheets were cut at the usual accuracy, though in PBEsol, LAK, HSE06 and r²SCAN with spin–orbit coupling without the program's optional refinement.", "definitions": "The Hall tensor R is that of E = (R B) × J, and is negative for electrons. Its mean is a third of its trace. The Hall density is 1/|eR|, from that mean, and counts the carriers only for a single round pocket. ρλ is the resistivity times an equal path, and its mean is that of the mean conductivity. The Hall mobility is the size of the mean R over the mean resistivity, so in an anisotropic metal it mixes directions. It's left out where the anisotropy is extreme, or puts it above the mobility for every choice of axes. The ballistic conductance is per area of the named plane. x lies along a, y in the plane of a and b, and z at right angles to both.", "tests": "Our tests, as shares of a Hall tensor's largest component (or of 0.5e-10 m³/C, if that is more), for assumed scattering: in the main method, finer meshes and sheets moved about 4,000 metals' tensors at 0 K by a median 0.3%, about one in 100 by over 10%, and the worst by 56%. Our own sum over the triangles stands in for the orbits where the usual sheets failed, where ρλ differs over tenfold between directions, or where the tensors at 0 and 295 K lie very far apart. In PBEsol, VASP with BoltzTraP2 repeated 131 cells of up to 8 atoms within a median 2.5% for equal paths and 5% for equal times, though a tenth were over about 20% off, and the worst 73%. The finer settings moved the mean transverse magnetoresistance at 100 T nm by a median 0.3% of itself and up to 20%, where it's over 0.001%. HSE06's k-mesh is twice as coarse as the others', and neither it nor the phonons' meshes were tested.", "lab_check": "Our Hall coefficients missed their lab check, which was fixed beforehand for equal paths. In 15 nonmagnetic compounds at room temperature, two of them silicides and none an aluminide, the main method's differed from the measured ones by a median 59%, with one sign wrong, and 5 of 14 elements' signs were wrong too. For equal times the compounds' differed by 57%, with no sign wrong. With the phonons' own scattering they differed by 39%, with no sign wrong, in the 14 that gave a value. Most of the measurements are of films or were read off figures, and three doubtful ones were left out. Other studies of three of our worst misses, which we looked for only afterwards, differ from those used by up to tenfold and lie nearer to ours, so these figures may overstate our errors up to twofold.", "doubts": ["Some of these results are doubtful; see the notes after them."], "with_the_phonons'_scattering": "Its phonons weren't calculated, so its stability is unchecked too.", "Hall_coefficient_at_295_K_for_assumed_scattering_1e-10_m3_C": {"r²SCAN": {"equal_mean_free_paths": {"field along a": 3.29, "field along b": 2.06, "field along c": -0.279, "mean": 1.69}, "equal_relaxation_times": {"field along a": 3.78, "field along b": 1.08, "field along c": -0.154, "mean": 1.57}}, "PBEsol": {"equal_mean_free_paths": {"field along a": 3.23, "field along b": 1.64, "field along c": 0.346, "mean": 1.74}, "equal_relaxation_times": {"field along a": 3.82, "field along b": 0.806, "field along c": 0.235, "mean": 1.62}}, "LAK": {"equal_mean_free_paths": {"field along a": 3.33, "field along b": 2.25, "field along c": -0.679, "mean": 1.63}, "equal_relaxation_times": {"field along a": 3.73, "field along b": 1.21, "field along c": -0.263, "mean": 1.56}}, "HSE06": {"equal_mean_free_paths": {"field along a": 3.1, "field along b": 2.79, "field along c": -1.29, "mean": 1.53}, "equal_relaxation_times": {"field along a": 3.19, "field along b": 1.54, "field along c": -0.448, "mean": 1.43}}, "r²SCAN with spin–orbit coupling": {"equal_mean_free_paths": {"field along a": 3.43, "field along b": 1.42, "field along c": -0.459, "mean": 1.47}, "equal_relaxation_times": {"field along a": 3.91, "field along b": 0.608, "field along c": -0.356, "mean": 1.39}}}, "its_mean_for_equal_paths": {"sign": "All 5 methods with a value have it positive, though they share that assumption.", "range_across_methods_1e-10_m3_C": 0.27, "as_percent_of_their_mean_size": 17.0}, "from_that_mean": {"r²SCAN": {"sign": "as of holes", "Hall_density_1e22_per_cm3": 3.69, "Hall_density_per_atom": 0.44, "Hall_mobility_for_each_nm_of_path_cm2_V_s": 0.907}, "PBEsol": {"sign": "as of holes", "Hall_density_1e22_per_cm3": 3.59, "Hall_density_per_atom": 0.427, "Hall_mobility_for_each_nm_of_path_cm2_V_s": 0.923}, "LAK": {"sign": "as of holes", "Hall_density_1e22_per_cm3": 3.83, "Hall_density_per_atom": 0.456, "Hall_mobility_for_each_nm_of_path_cm2_V_s": 0.884}, "HSE06": {"sign": "as of holes", "Hall_density_1e22_per_cm3": 4.07, "Hall_density_per_atom": 0.484, "Hall_mobility_for_each_nm_of_path_cm2_V_s": 0.844}, "r²SCAN with spin–orbit coupling": {"sign": "as of holes", "Hall_density_1e22_per_cm3": 4.26, "Hall_density_per_atom": 0.508, "Hall_mobility_for_each_nm_of_path_cm2_V_s": 0.772}}, "by_band_in_r²SCAN_for_equal_paths": {"about": "The bands near the Fermi level, upwards in energy, but for those with next to no part. Two that a screw axis sticks together on a face of the zone count as one.", "bands": [{"percent_of_the_conductivity": 0.3, "part_of_the_mean_Hall_coefficient_1e-10_m3_C": 0.241}, {"percent_of_the_conductivity": 4.8, "part_of_the_mean_Hall_coefficient_1e-10_m3_C": 1.54}, {"percent_of_the_conductivity": 16.6, "part_of_the_mean_Hall_coefficient_1e-10_m3_C": 0.842}, {"percent_of_the_conductivity": 21.2, "part_of_the_mean_Hall_coefficient_1e-10_m3_C": -0.044}, {"percent_of_the_conductivity": 22.5, "part_of_the_mean_Hall_coefficient_1e-10_m3_C": 0.169}, {"percent_of_the_conductivity": 16.1, "part_of_the_mean_Hall_coefficient_1e-10_m3_C": -0.067}, {"percent_of_the_conductivity": 18.5, "part_of_the_mean_Hall_coefficient_1e-10_m3_C": -0.991}]}, "magnetoresistance": {"about": "The rise of the resistivity in a field, in % and to no finer than 0.001, for equal paths. It depends only on the field times the path. A mean is over fields and currents along x, y and z. These values have no lab check.", "transverse_mean": {"r²SCAN": {"100 T nm": 2.9, "1000 T nm": 69.0}, "PBEsol": {"100 T nm": 2.9, "1000 T nm": 68.0}, "LAK": {"100 T nm": 3.0, "1000 T nm": 69.0}, "HSE06": {"100 T nm": 3.1, "1000 T nm": 71.0}, "r²SCAN with spin–orbit coupling": {"100 T nm": 2.6, "1000 T nm": 67.0}}, "longitudinal_mean": {"r²SCAN": {"100 T nm": 1.5, "1000 T nm": 26.0}, "PBEsol": {"100 T nm": 1.4, "1000 T nm": 25.0}, "LAK": {"100 T nm": 1.6, "1000 T nm": 28.0}, "HSE06": {"100 T nm": 1.8, "1000 T nm": 31.0}, "r²SCAN with spin–orbit coupling": {"100 T nm": 1.3, "1000 T nm": 26.0}}, "in_r²SCAN_at_100_T_nm": {"field along x": {"current along x": 1.5, "current along y": 5.4, "current along z": 0.85}, "field along y": {"current along x": 5.0, "current along y": 2.7, "current along z": 1.6}, "field along z": {"current along x": 1.8, "current along y": 3.0, "current along z": 0.28}}}, "Fermi_surface": {"r²SCAN": {"rho_lambda_1e-16_ohm_m2": {"along a": 20.6, "along b": 33.5, "along c": 12.1, "mean": 18.6}, "mean_speed_1e5_m_s": 5.89, "ballistic_conductance_1e15_S_m2": {"(001)": 0.538, "(100)": 0.376, "(010)": 0.27, "(110)": 0.358, "(101)": 0.518, "(011)": 0.531, "(111)": 0.513}}, "PBEsol": {"rho_lambda_1e-16_ohm_m2": {"along a": 21.0, "along b": 33.7, "along c": 12.2, "mean": 18.8}, "mean_speed_1e5_m_s": 5.52, "ballistic_conductance_1e15_S_m2": {"(001)": 0.532, "(100)": 0.371, "(010)": 0.268, "(110)": 0.353, "(101)": 0.513, "(011)": 0.526, "(111)": 0.508}}, "LAK": {"rho_lambda_1e-16_ohm_m2": {"along a": 20.5, "along b": 33.3, "along c": 12.0, "mean": 18.5}, "mean_speed_1e5_m_s": 6.01, "ballistic_conductance_1e15_S_m2": {"(001)": 0.543, "(100)": 0.378, "(010)": 0.27, "(110)": 0.36, "(101)": 0.523, "(011)": 0.537, "(111)": 0.518}}, "HSE06": {"rho_lambda_1e-16_ohm_m2": {"along a": 20.4, "along b": 34.6, "along c": 11.5, "mean": 18.2}, "mean_speed_1e5_m_s": 7.19, "ballistic_conductance_1e15_S_m2": {"(001)": 0.56, "(100)": 0.38, "(010)": 0.266, "(110)": 0.36, "(101)": 0.539, "(011)": 0.553, "(111)": 0.534}}, "r²SCAN with spin–orbit coupling": {"rho_lambda_1e-16_ohm_m2": {"along a": 21.3, "along b": 34.4, "along c": 12.2, "mean": 19.0}, "mean_speed_1e5_m_s": 5.79, "ballistic_conductance_1e15_S_m2": {"(001)": 0.533, "(100)": 0.367, "(010)": 0.263, "(110)": 0.349, "(101)": 0.513, "(011)": 0.527, "(111)": 0.508}}}, "at_0_K": {"Hall_coefficient_1e-10_m3_C": {"r²SCAN": {"equal_mean_free_paths": {"field along a": 3.31, "field along b": 3.41, "field along c": 1.28, "mean": 2.67}, "equal_relaxation_times": {"field along a": 3.8, "field along b": 1.56, "field along c": 0.208, "mean": 1.86}}}, "largest_change_of_a_component_with_finer_meshes_and_sheets_in_r²SCAN": {"equal_mean_free_paths": {"1e-10_m3_C": 0.011, "percent_of_the_largest_component": 0.3}, "equal_relaxation_times": {"1e-10_m3_C": 0.015, "percent_of_the_largest_component": 0.4}}}, "copper_calculated_likewise": {"Hall_coefficient_at_295_K_1e-10_m3_C": {"with_the_phonons'_scattering": {"r²SCAN": -0.399, "PBEsol": -0.389, "RPBE": -0.477}, "equal_mean_free_paths": {"r²SCAN": -0.357, "PBEsol": -0.358, "LAK": -0.35, "HSE06": -0.375}, "equal_relaxation_times": {"r²SCAN": -0.452, "PBEsol": -0.453, "LAK": -0.444, "HSE06": -0.472}}, "transverse_magnetoresistance_at_100_T_nm_percent": {"r²SCAN": 0.027, "PBEsol": 0.027, "LAK": 0.027, "HSE06": 0.028}}, "structure_in_r²SCAN": {"conventional_cell": {"lengths_A": [8.4236, 16.9394, 2.8392], "angles_deg": [90.0, 90.0, 90.0]}, "primitive_vectors_A": [[4.2118, -8.4697, 0.0], [4.2118, 8.4697, 0.0], [0.0, 0.0, 2.8392]], "fractional_sites": [["Rh", 0.0, 0.5, 0.0], ["Rh", 0.5, 0.0, 0.0], ["Rh", 0.8779, 0.1221, 0.0], ["Rh", 0.1221, 0.8779, 0.0], ["Rh", 0.7665, 0.5809, 0.0], ["Rh", 0.2335, 0.4191, 0.0], ["Rh", 0.4191, 0.2335, 0.0], ["Rh", 0.5809, 0.7665, 0.0], ["Zn", 0.5, 0.5, 0.5], ["Zn", 0.1465, 0.1465, 0.5], ["Zn", 0.8535, 0.8535, 0.5], ["Zn", 0.696, 0.304, 0.5], ["Zn", 0.304, 0.696, 0.5], ["B", 0.033, 0.343, 0.5], ["B", 0.967, 0.657, 0.5], ["B", 0.657, 0.967, 0.5], ["B", 0.343, 0.033, 0.5]]}, "notes_on_the_results": {"doubts": ["In HSE06 the program warned of a possible lower state, with a gap or unpaired spins, though true metals can get that warning too. None was searched for.", "In r²SCAN its ρλ differs 2.8-fold between directions, so a polycrystal's Hall coefficient can lie far from this mean."]}, "run_times": ["r²SCAN relaxation of the crystal, with a search for lower electronic states, in our DFT code (17 atoms): 241 s on 32 vCPUs (AMD EPYC).", "r²SCAN Fermi sheets at 295 K, with their orbits in a magnetic field, in our DFT code, in which at least one calculation stopped for want of memory: 743 s on 16 vCPUs (Intel Xeon).", "r²SCAN Fermi sheets at 295 K, with their orbits in a magnetic field, in our DFT code (17 atoms): 137 s on 16 vCPUs (Intel Xeon).", "r²SCAN Fermi sheets at 0 K, with their orbits in a magnetic field, in our DFT code, 2 runs (17 atoms): 97 to 125 s each on 16 vCPUs (AMD EPYC, Intel Xeon).", "PBEsol Fermi sheets at 295 K, with their orbits in a magnetic field, in our DFT code, in which at least one calculation stopped for want of memory: 290 s on 16 vCPUs (Intel Xeon).", "PBEsol Fermi sheets at 295 K, with their orbits in a magnetic field, in our DFT code (17 atoms): 72 s on 16 vCPUs (AMD EPYC).", "LAK Fermi sheets at 295 K, with their orbits in a magnetic field, in our DFT code, in which at least one calculation stopped for want of memory: 355 s on 16 vCPUs (Intel Xeon).", "LAK Fermi sheets at 295 K, with their orbits in a magnetic field, in our DFT code (17 atoms): 240 s on 16 vCPUs (Intel Xeon).", "HSE06 Fermi sheets at 295 K, with their orbits in a magnetic field, in our DFT code, in which at least one calculation stopped for want of memory: 621 s on 16 vCPUs (Intel Xeon).", "HSE06 Fermi sheets at 295 K, with their orbits in a magnetic field, in our DFT code (17 atoms): 164 s on 16 vCPUs (Intel Xeon).", "r²SCAN with spin–orbit coupling Fermi sheets at 295 K, with their orbits in a magnetic field, in our DFT code, in which at least one calculation stopped for want of memory: 565 s on 16 vCPUs (AMD EPYC).", "r²SCAN with spin–orbit coupling Fermi sheets at 295 K, with their orbits in a magnetic field, in our DFT code (17 atoms): 360 s on 16 vCPUs (Intel Xeon).", "r²SCAN Fermi sheets at 295 K, for the sum over their triangles, in our DFT code (17 atoms): 801 s on 16 vCPUs (Intel Xeon).", "PBEsol Fermi sheets at 295 K, for the sum over their triangles, in our DFT code (17 atoms): 240 s on 16 vCPUs (Intel Xeon).", "LAK Fermi sheets at 295 K, for the sum over their triangles, in our DFT code (17 atoms): 113 s on 16 vCPUs (AMD EPYC).", "HSE06 Fermi sheets at 295 K, for the sum over their triangles, in our DFT code (17 atoms): 258 s on 16 vCPUs (AMD EPYC).", "r²SCAN with spin–orbit coupling Fermi sheets at 295 K, for the sum over their triangles, in our DFT code (17 atoms): 608 s on 16 vCPUs (Intel Xeon)."]}